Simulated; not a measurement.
{"formula": "NaLiSnAs2", "space_group": "C2/m", "property": "spin–orbit splittings at the band edges", "method": {"name": "r²SCAN with spin–orbit coupling", "program": "dft", "known_error": "In our tests on 11 semiconductors with no atom heavier than tellurium, r²SCAN's split-off energies were typically 5% under the measured ones (in Carrier and Wei, arXiv:cond-mat/0403409), while its gaps are usually too narrow, and its spin splittings have had only one test against measurement (Sakano et al., arXiv:1205.3005)."}, "notes": ["The bands, and so the gap, were made self-consistent with spin–orbit coupling, with no atom moved.", "The crystal has an inversion, which with time reversal keeps every level twofold, so no band's spins are split."], "caution": "The crystal's structure or ground state is in some doubt; see the notes after the results.", "values": {"r²SCAN_gap_without_the_coupling_eV": 0.26, "r²SCAN_gap_with_the_coupling_eV": 0.23, "valence_top_at": "Γ", "conduction_bottom_at": "Γ", "valence_spin_splitting_meV": 0, "valence_spin_splitting_coefficient_α_eV_Å": 0, "conduction_spin_splitting_meV": 0, "conduction_spin_splitting_coefficient_α_eV_Å": 0}, "structure": {"cell": {"a": 13.709, "b": 4.231, "c": 8.736, "beta": 102.91}, "sites": [["Na", "4i", 0.1366, 0, 0.1807], ["Li", "4i", 0.1878, 0, 0.5694], ["Sn", "4i", 0.4304, 0, 0.3032], ["As", "4i", 0.1535, 0, 0.8559], ["As", "4i", 0.3768, 0, 0.5818]], "relaxed_in": "r²SCAN+rVV10", "starting_structure": "a calculated one from the Alexandria database"}, "ground_state": {"method": "r²SCAN+rVV10", "program": "dft", "energy_above_hull_meV_per_atom": 41, "magnetic_order": "none"}, "notes_on_the_results": {"notes": ["Without the coupling, neither edge is a threefold level that lies clear of the other bands, so no split-off energy is given.", "The remaining notes are on the crystal's structure and ground state.", "In r²SCAN+rVV10, a gap as narrow as this crystal's is often half the real one, or less."]}, "run_times": {"this_property": ["r²SCAN single point, 2 runs (10 atoms): 16 s (48 k-points) and 25 s (200 k-points) on 4 vCPUs (Intel Xeon).", "r²SCAN single point with band energies (10 atoms, 108 k-points, bands at 138 k-points): 10 s on 16 vCPUs (Intel Xeon).", "r²SCAN single point with band energies, 2 runs (10 atoms, 108 k-points): 16 s (bands at 5 k-points) and 18 s (bands at 15 k-points) on 4 vCPUs (Intel Xeon).", "r²SCAN+SOC single point with band energies (10 atoms, 60 k-points, with a search for the band edges over many further k-points): 21 s on 16 vCPUs (Intel Xeon).", "Together these used 13 vCPU-minutes."]}}